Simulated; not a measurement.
{"formula": "Eu2Ge2Se5", "space_group": "P2_1/c", "property": "altermagnetism and spin splitting", "method": {"name": "r²SCAN+rVV10", "program": "dft", "known_error": "Its classing of a given order agreed with a second analysis for all 137 antiferromagnets in our tests, and r²SCAN overstated the largest splitting by 40% in the one metal that we set against photoemission (Yang et al., arXiv:2405.12575)."}, "notes": ["These values belong to the calculated collinear order, which may well not be the real one, and another order would have others.", "The remaining notes are on the crystal's structure and ground state.", "r²SCAN can make the volume of a compound of divalent Eu 5% too small.", "r²SCAN puts europium's filled 4f states too high, so the real gap may be much wider than r²SCAN's.", "r²SCAN+rVV10 can choose the wrong magnetic order, or give one to a crystal that really has none."], "caution": "Some of these results are doubtful; see the notes after them.", "values": {"is_altermagnet": true, "largest_spin_moment_within_a_sphere_μB": 6.85, "wave_type": "d", "mean_splitting_in_the_top_1_eV_of_filled_states_eV": 0.001, "mean_splitting_in_the_bottom_1_eV_of_empty_states_eV": 0.01, "largest_splitting_in_those_filled_states_eV": 0.01, "is_clearly_below_other_sorts_of_order": false, "best_other_order_less_best_altermagnet_meV_per_magnetic_atom": 0.6}, "measured": ["Measured: ordered moment 7 μB (for Eu, 2.2 K, saturation magnetisation at 5.5 T)."], "structure": {"cell": {"a": 8.35, "b": 12.211, "c": 11.892, "beta": 130.62}, "sites": [["Eu", "4e", 0.0153, 0.1625, 0.4746], ["Eu", "4e", 0.4688, 0.6951, 0.5199], ["Ge", "4e", 0.1555, 0.0491, 0.1676], ["Ge", "4e", 0.4861, 0.0202, 0.6865], ["Se", "4e", 0.0589, 0.2058, 0.2249], ["Se", "4e", 0.1024, 0.0945, 0.944], ["Se", "4e", 0.2524, 0.5614, 0.9538], ["Se", "4e", 0.3137, 0.5072, 0.2824], ["Se", "4e", 0.4799, 0.7154, 0.789]], "relaxed_in": "r²SCAN+rVV10", "starting_structure": "a measured one from the Crystallography Open Database"}, "ground_state": {"method": "r²SCAN+rVV10", "program": "dft", "energy_above_hull_meV_per_atom": 0, "magnetic_order": "antiferromagnetic", "kind_of_order_is_decided_in_this_method": false}, "notes_on_the_results": {"notes": ["In the calculated order, spins are parallel out to 4.44 Å, and opposed in all of the Eu1–Eu2 pairs at 4.49 Å and in half at 4.60 Å. An element's sites are numbered as they come in the structure. The real crystal's pattern can be another.", "It is an altermagnet, of d-wave type. No translation or inversion takes one spin's atoms to the other's, but a twofold screw rotation does. So the two spins' bands are split, with a sign that changes across two surfaces through Γ. Of the orders that were searched, the best that isn't an altermagnet lies within 1 meV per Eu of it, which is too close to rank. That compares the best order of each sort on the structure and k-points of the search's rougher runs, and so leaves out what each gains by relaxing. An order that alternates from cell to cell is no altermagnet. For each of the 7 distinct ways to double the cell, the one that is most like this order was also run, with no atom moved from this order's own relaxed structure. The lowest of those, which alternates across the (010) planes, lies within 1 meV per Eu of it, which is too close to rank. The energy that is given for the best other order counts the lowest of the doubled cells too.", "The splittings leave out spin–orbit coupling, and are between each band and the same band of the other spin at its k-point. A mean splitting is over a mesh of 251 k-points that is skewed to keep off the planes where symmetry allows no splitting. The largest splitting found in the top 1 eV of the filled states is 0.010 eV, between −0.03 and −0.02 eV from the valence top, at a point near k = (0.24, 0.14, 0.23). Bands are paired in order of energy, which understates a splitting where they cross. Here k is in the reciprocal axes of the conventional cell.", "The remaining notes are on the crystal's structure and ground state.", "Learned potentials relaxed some other structures of this formula and put them higher, and DFT didn't calculate them, so one may still be lower.", "The magnetic order is undecided, since the lowest states are too close to rank with confidence."]}, "run_times": {"this_property": ["r²SCAN+rVV10 single point with band energies (36 atoms, 96 k-points, bands at 125 k-points, spin-polarised): 4.8 min on 16 vCPUs (AMD EPYC).", "r²SCAN+rVV10 single point, 8 runs (spin-polarised): from 53 s (36 atoms, 32 k-points) to 12 min (72 atoms, 16 k-points) on 16 vCPUs, summing to 33 min.", "Together these used 10 vCPU-hours."]}}